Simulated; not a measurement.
{"material": "amorphous SiO₂/largely crystalline HfO₂ with an oxide layer of 50% B and 50% Sr", "family": "dipole layers between amorphous silica and largely crystalline hafnia", "design": {"dopant": "B", "codopant": "Sr", "share": 50}, "added_cations_1e14_per_cm2": {"B": 3.63, "Sr": 3.63}, "method": "Learned potentials made this structure. NEP89 quenched the two films, and PET-MAD relaxed them, and then, with every mass set to 25 u, melted the middle of the stack at 5000 K, held it at 3200 K for 4.5 ps, cooled it to 1400 K in 9 ps and then to 100 K, and relaxed it. r²SCAN at 500 eV (PAW, Γ point, dipole correction) then relaxed it for up to 12 steps, towards 0.12 eV/Å. Atoms tagged 0 stayed where the potentials put them, and those tagged 2 moved as one body. The undoped stacks' and crystalline oxides' values were calculated beforehand in the DFT code, with the same PAW files. A threshold shift is the vacuum step of a blank, which is the same stack with a layer of HfO₂, less this stack's.", "check_against_measurements": "This method missed its check: for six elements, differences between mean shifts were 0.32 V off, where 0.25 was allowed and predicting no change gives 0.44. That supports a large change's direction, and not its size. The other quantities are unchecked. No measured shift was compared for B. Measured with Sr alone, in other stacks: the most negative of five caps of unknown dose (Kirsch et al., Applied Physics Letters, 2008), whose shifts were 0.25 to 0.6 V in size (Sivasubramani et al., VLSI Symposium 2007).", "limits": "There is no silicon channel, gate metal or fixed charge, and the layer was put at the interface by hand. The potentials have no explicit long-range electrostatics. PET-MAD's energies favour large dipoles more than r²SCAN's do, so it probably exaggerates differences between layers. The slab's free faces can set its gap. The melt's height is fixed by an assumed volume for each oxide, which the added thickness mostly repeats.", "note": "This is one small glass. Its step scatters from glass to glass by 0.6 to 1.2 V, depending on the layer, so only the mean of many is a prediction. A state's shares are as the DFT code divides it among the atoms, and another division would give other shares.", "zero_of_the_shifts": "The blank only adds HfO₂ to HfO₂, which should shift nothing, yet its vacuum step lies 0.26 ± 0.05 V from that of the stack with no layer, for an unknown cause. So the zero of these shifts is unsure by about that much, and those from the blank were mostly more negative than the measured ones.", "threshold_shift_of_all_cells_V": {"mean": -0.779, "standard_error": 0.09, "cells": 127, "mean_from_the_stack_with_no_layer": -0.516}, "r2SCAN": {"vacuum_step_hafnia_less_silica_eV": -0.393, "slab_gap_eV": 4.097, "highest_filled_state_shares": {"O": 0.95, "Si": 0.0, "Hf": 0.05, "B": 0.0, "Sr": 0.0}, "lowest_empty_state_shares": {"O": 0.68, "Si": 0.15, "Hf": 0.08, "B": 0.02, "Sr": 0.06}, "threshold_shift_V": -1.252, "largest_force_left_eV_per_angstrom": 0.101, "dopants": {"B": {"effective_coordination_number": 3.17, "oxygen_bond_angstrom": 1.397, "share_of_its_oxygens_on_Si": 0.18, "share_of_its_oxygens_on_Hf": 0.45}, "Sr": {"effective_coordination_number": 5.83, "oxygen_bond_angstrom": 2.521, "share_of_its_oxygens_on_Si": 0.38, "share_of_its_oxygens_on_Hf": 0.52}}, "Si_O_Si_bridges": 45, "oxygens_on_one_Si": 6, "O_O_bonds": 0}, "structure_from_the_learned_potentials": {"cell_angstrom": [10.5, 10.5, 29.0], "elements": "O O O O O O Si Si Si O O O Si O Si Si Si Si O O O O O Si O O O Si O O Si O O O Si O O O Si O O Si O O O O O Si Si O Si O O O O O Si O O Si O Si O Si Si Si O O Si O O O O Hf Hf O Hf Hf O O Hf O O O Hf O O O O O O O Hf O Hf O O O O O Hf Hf O O O Hf Hf Hf O Hf O Hf O O O Hf O Hf O O O O O Hf O O O O O Hf O O Hf O Hf O O O Hf O O Hf Hf O O O O O B O Sr Sr B B Sr O O O O B O Sr", "tags": "110011000000110100011000011101011011011011000001000010111000010101010111122221121222212121222121212221222112111121121212212111122212111111112212111111111111111111", "positions_angstrom": [[2.296, 3.045, 11.511], [3.138, 5.31, 10.714], [2.245, 6.961, 6.115], [9.739, 0.756, 5.328], [4.248, 9.317, 12.834], [7.522, 10.216, 10.039], [4.377, 3.445, 6.896], [8.325, 4.834, 6.677], [2.793, 5.748, 7.043], [3.972, 4.904, 6.264], [1.731, 2.239, 8.966], [9.006, 8.667, 5.656], [5.34, 10.405, 12.305], [5.168, 6.269, 13.439], [6.05, 4.673, 8.904], [8.096, 10.468, 11.558], [5.438, 9.182, 6.732], [8.047, 7.608, 6.453], [8.058, 1.578, 7.099], [5.157, 1.19, 13.241], [3.58, 7.789, 10.8], [2.16, 9.079, 7.865], [0.265, 2.458, 6.905], [9.608, 6.411, 8.687], [4.755, 3.789, 8.456], [6.912, 4.105, 10.089], [0.816, 5.147, 12.02], [0.545, 9.939, 11.446], [3.973, 8.956, 6.057], [8.87, 4.067, 12.389], [6.451, 1.424, 6.977], [8.327, 1.53, 11.897], [4.891, 2.932, 15.148], [10.213, 9.863, 7.535], [9.98, 4.601, 11.254], [10.403, 3.312, 10.386], [1.187, 9.284, 5.458], [5.454, 6.122, 9.646], [5.867, 1.756, 14.637], [9.506, 5.06, 7.789], [9.437, 5.86, 10.287], [2.371, 4.605, 11.943], [5.422, 9.258, 8.376], [1.712, 4.614, 7.515], [3.032, 2.526, 6.782], [6.487, 8.022, 6.326], [5.645, 2.652, 6.264], [3.87, 6.462, 9.865], [9.346, 2.083, 6.239], [3.34, 6.514, 8.356], [2.411, 8.58, 6.33], [6.914, 4.845, 7.523], [2.953, 7.211, 13.482], [8.411, 7.38, 8.062], [0.558, 9.347, 9.984], [9.504, 9.726, 11.959], [1.228, 2.367, 10.499], [0.404, 7.352, 8.459], [8.251, 6.157, 5.74], [1.647, 2.975, 7.537], [6.047, 0.08, 6.173], [3.088, 8.278, 12.279], [5.942, 1.275, 8.51], [8.626, 2.543, 13.147], [10.173, 9.781, 5.914], [6.0, 10.427, 9.397], [8.738, 3.546, 5.755], [5.063, 0.096, 10.72], [0.667, 8.96, 8.479], [7.294, 2.462, 14.115], [1.683, 9.137, 12.285], [5.858, 0.514, 15.704], [10.377, 4.168, 17.727], [2.053, 4.526, 22.139], [9.05, 4.52, 22.146], [0.302, 0.384, 21.848], [0.307, 7.109, 23.241], [7.304, 8.204, 19.419], [7.881, 7.109, 17.652], [7.305, 5.635, 21.861], [0.259, 1.434, 15.74], [7.305, 0.386, 21.855], [5.556, 5.966, 23.672], [0.286, 3.106, 21.657], [3.803, 1.856, 23.241], [9.138, 4.334, 20.052], [2.052, 0.716, 23.658], [3.82, 5.789, 15.329], [5.55, 3.154, 23.625], [2.07, 9.302, 19.921], [2.062, 8.409, 23.604], [3.821, 8.358, 21.652], [0.298, 1.858, 23.24], [8.992, 9.599, 19.961], [3.812, 7.112, 23.24], [7.469, 4.446, 18.07], [9.057, 8.407, 23.618], [5.556, 9.63, 19.934], [2.058, 5.97, 23.664], [2.045, 3.156, 23.607], [5.557, 9.771, 22.136], [0.141, 8.344, 19.6], [9.053, 0.711, 23.665], [3.806, 0.386, 21.846], [5.562, 8.408, 23.615], [7.227, 3.051, 19.506], [5.576, 0.505, 18.198], [5.556, 4.52, 22.148], [9.093, 1.845, 19.707], [3.821, 3.052, 19.466], [2.022, 4.189, 19.963], [3.395, 3.969, 15.859], [5.548, 0.711, 23.663], [1.326, 3.373, 15.947], [3.998, 4.093, 17.683], [7.301, 1.858, 23.248], [7.274, 1.661, 17.959], [9.052, 9.77, 22.138], [8.992, 7.067, 19.916], [9.06, 5.964, 23.669], [3.811, 3.107, 21.659], [0.249, 9.624, 18.112], [3.809, 5.633, 21.856], [2.078, 0.293, 18.209], [5.598, 7.14, 19.32], [0.332, 1.645, 17.795], [9.206, 0.34, 16.173], [9.044, 3.154, 23.623], [7.299, 3.104, 21.662], [2.055, 9.775, 22.132], [3.76, 1.518, 17.909], [0.303, 5.632, 21.855], [3.969, 8.267, 19.514], [5.512, 1.791, 19.717], [0.365, 2.928, 19.56], [2.92, 6.884, 18.407], [6.89, 9.881, 12.52], [3.872, 9.5, 17.888], [9.012, 5.636, 18.474], [5.509, 4.231, 20.037], [0.301, 8.357, 21.655], [7.309, 7.111, 23.247], [8.966, 0.437, 18.249], [7.311, 8.356, 21.657], [0.885, 0.994, 11.273], [5.622, 7.737, 15.348], [1.767, 5.376, 16.946], [1.849, 0.318, 16.022], [3.798, 6.038, 13.905], [1.99, 1.646, 19.716], [3.801, 9.32, 15.397], [6.922, 5.704, 11.807], [6.068, 7.057, 14.235], [1.787, 6.328, 17.983], [7.733, 8.91, 15.573], [7.265, 9.646, 17.968], [7.354, 7.092, 13.843], [3.173, 4.785, 13.331], [9.94, 2.166, 13.997], [0.906, 4.308, 16.871], [0.534, 6.682, 18.434], [5.665, 5.904, 17.286]]}, "structure_after_r2SCAN": {"cell_angstrom": [10.5, 10.5, 29.0], "elements": "O O O O O O Si Si Si O O O Si O Si Si Si Si O O O O O Si O O O Si O O Si O O O Si O O O Si O O Si O O O O O Si Si O Si O O O O O Si O O Si O Si O Si Si Si O O Si O O O O Hf Hf O Hf Hf O O Hf O O O Hf O O O O O O O Hf O Hf O O O O O Hf Hf O O O Hf Hf Hf O Hf O Hf O O O Hf O Hf O O O O O Hf O O O O O Hf O O Hf O Hf O O O Hf O O Hf Hf O O O O O B O Sr Sr B B Sr O O O O B O Sr", "tags": "110011000000110100011000011101011011011011000001000010111000010101010111122221121222212121222121212221222112111121121212212111122212111111112212111111111111111111", "positions_angstrom": [[2.29, 3.132, 11.49], [3.146, 5.41, 10.686], [2.245, 6.961, 6.115], [9.739, 0.756, 5.328], [4.131, 9.545, 12.765], [7.468, 10.155, 10.027], [4.377, 3.445, 6.896], [8.325, 4.834, 6.677], [2.793, 5.748, 7.043], [3.972, 4.904, 6.264], [1.731, 2.239, 8.966], [9.006, 8.667, 5.656], [5.24, 10.625, 12.255], [5.146, 6.568, 13.125], [6.05, 4.673, 8.904], [8.023, 10.585, 11.509], [5.438, 9.182, 6.732], [8.047, 7.608, 6.453], [8.058, 1.578, 7.099], [5.061, 1.518, 13.013], [3.592, 7.928, 10.685], [2.16, 9.079, 7.865], [0.265, 2.458, 6.905], [9.608, 6.411, 8.687], [4.755, 3.789, 8.456], [6.916, 4.124, 10.083], [0.828, 5.253, 11.984], [0.455, 10.037, 11.398], [3.973, 8.956, 6.057], [8.817, 4.252, 12.23], [6.451, 1.424, 6.977], [8.264, 1.673, 11.639], [4.987, 3.363, 14.88], [10.213, 9.863, 7.535], [10.008, 4.717, 11.203], [10.44, 3.438, 10.328], [1.187, 9.284, 5.458], [5.468, 6.153, 9.601], [5.826, 2.1, 14.372], [9.506, 5.06, 7.789], [9.44, 5.959, 10.266], [2.375, 4.698, 11.896], [5.422, 9.258, 8.376], [1.712, 4.614, 7.515], [3.032, 2.526, 6.782], [6.487, 8.022, 6.326], [5.645, 2.652, 6.264], [3.9, 6.542, 9.844], [9.346, 2.083, 6.239], [3.34, 6.514, 8.356], [2.411, 8.58, 6.33], [6.914, 4.845, 7.523], [2.887, 7.348, 13.291], [8.411, 7.38, 8.062], [0.433, 9.395, 9.956], [9.426, 9.862, 11.964], [1.222, 2.446, 10.485], [0.404, 7.352, 8.459], [8.251, 6.157, 5.74], [1.647, 2.975, 7.537], [6.047, 0.08, 6.173], [3.06, 8.458, 12.138], [5.942, 1.275, 8.51], [8.584, 2.71, 12.866], [10.173, 9.781, 5.914], [5.967, 10.43, 9.386], [8.738, 3.546, 5.755], [5.0, 0.171, 10.656], [0.667, 8.96, 8.479], [7.293, 2.676, 13.849], [1.618, 9.24, 12.19], [5.81, 0.905, 15.459], [10.325, 4.707, 17.213], [1.984, 5.111, 21.645], [8.981, 5.104, 21.651], [0.232, 0.969, 21.353], [0.237, 7.694, 22.746], [7.237, 8.742, 18.961], [7.819, 7.654, 17.192], [7.235, 6.22, 21.366], [0.272, 1.827, 15.339], [7.235, 0.97, 21.36], [5.486, 6.55, 23.177], [0.216, 3.691, 21.162], [3.733, 2.441, 22.746], [9.098, 4.908, 19.558], [1.982, 1.301, 23.163], [3.934, 6.1, 15.096], [5.481, 3.739, 23.13], [2.011, 9.849, 19.441], [1.992, 8.994, 23.109], [3.751, 8.943, 21.158], [0.228, 2.442, 22.745], [8.935, 10.15, 19.476], [3.742, 7.696, 22.745], [7.466, 4.959, 17.574], [8.988, 8.991, 23.123], [5.467, 10.172, 19.453], [1.988, 6.554, 23.169], [1.976, 3.741, 23.112], [5.487, 10.356, 21.641], [0.075, 8.888, 19.117], [8.984, 1.296, 23.171], [3.737, 0.97, 21.351], [5.492, 8.992, 23.121], [7.164, 3.592, 19.015], [5.51, 1.045, 17.632], [5.487, 5.105, 21.654], [9.035, 2.413, 19.234], [3.745, 3.596, 19.014], [1.928, 4.777, 19.474], [3.386, 4.257, 15.559], [5.479, 1.296, 23.169], [1.289, 3.818, 15.514], [3.873, 4.72, 17.347], [7.231, 2.442, 22.753], [7.234, 2.208, 17.472], [8.983, 10.355, 21.644], [8.938, 7.616, 19.438], [8.99, 6.549, 23.175], [3.741, 3.692, 21.164], [0.208, 10.158, 17.644], [3.739, 6.218, 21.361], [2.036, 0.842, 17.778], [5.51, 7.693, 18.845], [0.298, 2.167, 17.353], [9.166, 0.802, 15.741], [8.975, 3.739, 23.129], [7.229, 3.689, 21.168], [1.985, 10.36, 21.638], [3.631, 2.16, 17.312], [0.234, 6.217, 21.36], [3.912, 8.83, 19.049], [5.42, 2.345, 19.156], [0.307, 3.494, 19.081], [2.833, 7.598, 17.638], [6.804, 10.14, 12.532], [3.819, 10.109, 17.465], [8.984, 6.184, 17.986], [5.464, 4.795, 19.545], [0.231, 8.942, 21.16], [7.24, 7.696, 22.752], [8.894, 0.989, 17.796], [7.241, 8.94, 21.163], [0.833, 1.077, 11.22], [5.552, 8.147, 14.957], [1.647, 5.957, 16.33], [1.811, 0.67, 15.595], [3.838, 6.273, 13.698], [1.955, 2.209, 19.268], [3.371, 9.101, 15.297], [6.974, 5.867, 11.684], [6.037, 7.4, 13.918], [1.705, 6.917, 17.36], [7.653, 9.348, 15.213], [7.2, 10.19, 17.534], [7.335, 7.384, 13.572], [3.208, 4.934, 13.251], [9.986, 2.382, 13.551], [0.846, 4.834, 16.345], [0.49, 7.233, 17.925], [5.64, 6.342, 16.908]]}, "run_times": ["melt and quench of 2 cells with the learned potential PET-MAD, 64 runs (162 atoms): 2,868 to 6,389 s each on 4 vCPUs (AMD EPYC).", "r²SCAN relaxation, 128 runs (162 atoms): 114 to 1,656 s each on 16 vCPUs (AMD EPYC, Intel Xeon).", "HSE06 single point, 4 runs (162 atoms): 556 to 766 s each on 16 vCPUs (AMD EPYC, Intel Xeon)."]}